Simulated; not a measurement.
{"film": "amorphous In–Ti oxide (In:Ti = 5:1)", "defect": "one H in an oxygen vacancy", "series": "Single H atoms in oxygen vacancies in amorphous In–Ti oxide (In:Ti = 5:1), from site to site", "method": "Plane-wave PAW DFT in our DFT code, at the one k-point (¼, ¼, ¼) and at the film's own fixed lattice. r²SCAN found the structures, with the middle of a smooth cutoff at 330 eV in the searches and then at 540 eV. HSE06, DD-PBE0 and HISS are single points at those structures, at 510 eV. DD-PBE0 has 1/ε∞ = 0.24 of exact exchange, by the film's calculated ε∞, and HISS is a double range-separated hybrid. An even number of electrons was relaxed without spin, and then tested for a lower magnetic state in r²SCAN, but in the hybrids' single points only at saddles with a narrow gap, and where Ti has about a fifth or more of r²SCAN's highest filled level. \"HSE06, relaxed\" is no single point, but has each structure converged again in HSE06. At each charge DFT relaxed starting structures about the site, and for a full shell that stayed there a learned potential proposed more. The lowest form at the site was taken, which needn't be the lowest in the cell. Where hops were searched, it then settled, step by step, into any lower minimum that it reaches with its electrons kept, either over less than 0.2 eV or, if that minimum is no hop away, by a way no higher than its lowest hop. Values are for the settled form unless they say otherwise. No search was made for single electrons on one or two Ti ions, which r²SCAN may not hold. Only forms with the H on metal were searched, and a hydroxyl beside trapped electrons may lie lower, as one did by 1.1 eV in r²SCAN in a cell of amorphous SnO₂. Further electrons count as the defect's if a metal within 4.2 Å of the H has a good share of them, so their trap may be a new bond beside it. Some starts at −1 moved metals, an O or the H by 1 to 3 Å to make room for one, and how fast such a form arises is unknown. The learned potential followed up only the first round of those starts, and only where that gave a new or lower form. A formation energy has the Fermi level at the conduction edge, counts O from ½O₂ and H from ½H₂ at rest, and has Kumagai and Oba's correction for a charge's images. A level (q/q′) is the Fermi level at which those charges tie. Levels are counted from the same method's conduction edge in the perfect cell, with its atoms at rest, so a negative one is in the gap and a positive one in the band. That edge is at Γ, from a 2×2×2 mesh. Electrons that spread over more than a quarter of the atoms are the band's, and give no value. Atoms' shares and charges, lengths and harmonic wavenumbers are r²SCAN's. A free energy adds the ideal gas and three modes for each atom that comes or goes, and no other change in the film's vibrations or edges. To see whether the glass itself had relaxed, each full shell's form was undone, with any missing O put back in the best of up to 25 holes. A form one hop away wasn't, and may include such a gain. It's the end of one of the lowest few hops, and others may end lower. A metal counts as bonded to O and to H within 2.65 and 2.45 Å for In and 2.55 and 2.3 Å for Ti. A bond to O is broken or made if it passes that by 0.15 Å on both sides. Coordinates are in Å from the O, the vacant site, the H or the middle of two H.", "film's_making": "The film is modelled by 6 cubic and periodic cells of 155 atoms, with no surface and no hydrogen of their own. They're fully oxidised (In at +3, Ti at +4), so no cation dopes them, and they have no carriers. A learned potential cooled each from a melt, at 30 K/ps from 1,900 to 700 K, at no pressure. Its cations began mixed at random, and cells so small can't show whether they would separate. 1 more of this film's cells was dropped for beginning to crystallise. r²SCAN relaxed the cells to zero pressure, though a cube keeps a shear stress, mostly of 1 to 2 GPa, and aged them: it put a vacancy (neutral, and +2) or a proton at each O, or a hydride beside each metal atom, relaxed, undid that and relaxed again, and kept forms that were over 0.04 eV lower with no O–O or metal–metal bond. A wider search can still find lower ones. A sputtered or ALD film isn't made so, and its structure may differ.", "known_errors": "A random sample of defects was repeated, across some tens of amorphous oxides of In or Sn with various other cations. At the same structures, 34 r²SCAN levels differed in VASP by 0.03 eV, and 70 formation energies by 0.05 (root mean squares; 2 and 4% of the gap). From each method's conduction edge, 136 levels lay on average 0.53 eV higher in r²SCAN than in the RPA with G₀W₀'s edge, and 0.38 higher in HSE06 (20 and 14% of G₀W₀'s gap). DD-PBE0's and HISS's differed from the RPA's by 2 and 4% of it (root mean squares), though their gaps are 19 and 23% wider. None of those was a one-electron level, or that of a hydroxyl's own search. The following tests are of the same methods in amorphous In–Ga–Zn oxides, and not in this film. At 34 sites r²SCAN's search was repeated with twice the effort and another seed. Of their 60 forms, 49 kept their energy within 0.05 eV. Seven came out lower, by up to 0.4 eV (about 30% of r²SCAN's gap), and four higher, by up to 0.75. Forms in five compositions were relaxed again in cells eight times as large, in r²SCAN at the lower cutoff and with no new search. Some bare vacancies then gave their electrons to the band, and fell by 0.4 to 1.5 eV (30% of r²SCAN's gap or more), so the small cell can hold forms that a film wouldn't. They were all three neutral ones whose filled level lay within 0.3 eV of the conduction edge, three of 13 from there to 0.7, and seven of nine at +1 within 0.6, but none of 13 deeper forms. With electrons kept at the defect, 39 levels moved by 0.05 eV (root mean square; 4% of that gap), and 81 formation energies by 0.06, but 20 others, in which more than five atoms move over 0.5 Å, by 0.18 (15%). Those tests were made before starts that rearrange the film were added at −1. With about twice the starts, that form's energy then stayed within 0.05 eV at 11 of 16 sites, fell at two, by up to 0.7 eV (about half of r²SCAN's gap), and rose at three, by up to 0.5. In cells eight times as large, 20 forms with two electrons trapped beside one H were relaxed again too. Five of the nine whose filled level lay over r²SCAN's conduction edge or within 0.3 eV of it gave them to the band, but none of 11 deeper ones. With their electrons kept, their levels moved by 0.05 eV (root mean square; 3% of r²SCAN's gap).", "lab_check": "Nothing that this method gives for defects in this film has been checked against measurements. Against six measured amorphous oxides with Sn or Mg, HSE06's gaps were on average 31% too narrow, and HISS's and DD-PBE0's 12 and 15% off (root mean squares). What follows is of the same method in oxides of In, Ga and Zn alone. We found no measured thermodynamic level or formation energy of this defect in an amorphous film, so those and their trends with composition are unchecked. In crystalline ZnO, r²SCAN makes H on an O site a shallow donor, as is observed. Five of hydrogen's harmonic wavenumbers in crystalline ZnO and In₂O₃ were 5.3% from measured ones in r²SCAN (root mean square, with the stretches' anharmonicity taken out), which just misses our bar of 5%. This defect's two were 8% low and 5% high. HSE06's gap of amorphous InGaZnO₄ is 21% under measured ones, and DD-PBE0's and HISS's are 8 to 9% over.", "cell": {"atoms": "In50 Ti10 O95", "side_Å": 12.73, "film's_density_g/cm³": 6.37}, "site": "cell 2, site 94 (In4), an O that was chosen at random, apart from its cell's others", "that_O_in_the_perfect_film": {"its_metals_(and_how_many_O_each_has)": "In at 2.12 Å (5 O), In at 2.14 Å (5 O), In at 2.15 Å (6 O), In at 2.24 Å (5 O)", "Bader_charge_e": -1.31, "electron's_potential_energy_over_the_mean_at_O_eV": -0.01, "atoms_within_3.5_Å_xyz": "O 0.00 0.00 0.00; In 0.98 -1.46 -1.18; In 1.08 1.23 1.37; In -1.72 1.27 -0.21; In -0.68 -1.39 1.62; O -2.50 -0.76 0.63; O -1.08 1.73 1.88; O 0.78 -2.61 0.60; O -0.13 2.66 -0.87; O 0.69 -0.23 2.81; O 2.55 1.62 -0.05; O 1.67 -0.07 -2.57; In 1.26 1.86 -2.13; O -2.44 0.26 -2.00; O -0.56 -2.26 -2.19; In -2.42 -1.79 -1.42"}, "cell's_gap_eV": {"r²SCAN": 1.69, "HSE06": 2.64, "DD-PBE0": 3.26, "HISS": 3.56, "HSE06, relaxed": 2.69}, "calculated_static_permittivity_in_the_correction": 18.1, "charges": [{"charge": "+1", "starting_structures": "28", "hydrogen_is": "H on metal", "hydrogen": [{"nearest_O_Å": 2.607, "its_metals": "In at 1.92 Å (4 O), In at 2.09 Å (5 O)", "Bader_charge_e": -0.51}], "from_the_chosen_site_Å": 0.33, "film's_change": {"furthest_move": "O by 0.72 Å", "move_over_0.5_Å": "2 O", "bonds_broken": "2 In–O", "bonds_made": "3 In–O"}, "atoms_within_3.5_Å_xyz": "H 0.00 0.00 0.00; In 0.88 -1.46 -0.89; In -1.75 1.15 -0.01; In 1.15 1.11 1.92; O -0.21 2.49 -0.76; O -1.08 1.53 2.01; O -2.46 -0.91 0.84; O 0.62 -2.57 0.87; O 2.42 1.45 0.31; In -0.96 -1.72 2.05; In 1.22 1.72 -1.97; O 1.79 -0.20 -2.26; O -2.50 0.12 -1.74; O -0.60 -2.35 -1.92; O 0.43 -0.48 3.04; In -2.49 -1.95 -1.15", "H's_wavenumbers_cm⁻¹": [1331, 743, 679], "formation_energy_eV": {"r²SCAN": 3.14, "HSE06": 3.08, "DD-PBE0": 3.36, "HISS": 3.66, "HSE06, relaxed": 3.09}, "of_which_the_images'_correction_in_r²SCAN_eV": 0.05, "to_add_for_a_free_energy_eV": {"note": "Those two gases can't be in equilibrium together. In H₂, water sets a far lower potential for O, which wasn't calculated."}}, {"charge": "0", "starting_structures": "10, of which 7 gave electrons to the conduction band", "hydrogen_is": "H on metal", "hydrogen": [{"nearest_O_Å": 2.648, "its_metals": "In at 1.88 Å (4 O), In at 2.15 Å (5 O), In at 2.43 Å (5 O)", "Bader_charge_e": -0.51}], "trapped_electrons": {"of_the_highest_filled_level": "In with 4 O has 23% (and gains 0.34 e), In with 6 O has 12% (and gains 0.20 e)", "closest_of_those_metals": "In–In at 3.21 Å, against 3.39 in the perfect film"}, "from_the_chosen_site_Å": 0.16, "film's_change": {"furthest_move": "O by 1.32 Å", "move_over_0.5_Å": "8 O and 2 In", "bonds_broken": "7 In–O", "bonds_made": "9 In–O"}, "trapped_electrons'_Kohn–Sham_level_eV": {"r²SCAN": -0.47, "HSE06": -0.95, "DD-PBE0": -1.55, "HISS": -1.44}, "formation_energy_eV": {"r²SCAN": 4.48, "HSE06": 4.38, "DD-PBE0": 4.38, "HISS": 4.8}}, {"charge": "−1", "starting_structures": "99, of which 63 gave electrons to the conduction band, 6 trapped their charge elsewhere in the film and 4 went to another place or bonding", "hydrogen_is": "H on metal", "hydrogen": [{"nearest_O_Å": 2.646, "its_metals": "In at 1.86 Å (4 O), In at 2.23 Å (5 O), In at 2.38 Å (5 O)", "Bader_charge_e": -0.5}], "trapped_electrons": {"of_the_highest_filled_level": "In with 3 O has 21% (and gains 0.61 e), In with 5 O has 15% (and gains 0.44 e)", "closest_of_those_metals": "In–In at 2.83 Å, against 3.39 in the perfect film"}, "from_the_chosen_site_Å": 0.14, "film's_change": {"furthest_move": "O by 1.58 Å", "move_over_0.5_Å": "9 O and 3 In", "bonds_broken": "8 In–O", "bonds_made": "9 In–O"}, "atoms_within_3.5_Å_xyz": "H 0.00 0.00 0.00; In 0.83 -1.22 -1.14; In 0.88 1.33 1.55; In -0.71 -1.43 1.77; O -1.38 0.59 2.18; O 0.62 -2.54 0.52; In -2.31 1.32 0.38; O -0.56 2.56 0.66; O -2.22 0.34 -1.58; O 1.05 -0.46 2.51; O 2.44 1.55 0.18; O 1.62 0.20 -2.42; O -2.59 -1.28 0.74; O -0.56 -2.16 -2.26; In 0.90 2.15 -2.26; In -2.42 -1.81 -1.42", "H's_wavenumbers_cm⁻¹": [1420, 792, 687], "trapped_electrons'_Kohn–Sham_level_eV": {"r²SCAN": -0.62, "HSE06": -1.18, "DD-PBE0": -1.79, "HISS": -1.67, "HSE06, relaxed": -1.35}, "formation_energy_eV": {"r²SCAN": 4.25, "HSE06": 3.78, "DD-PBE0": 3.5, "HISS": 3.72, "HSE06, relaxed": 3.75}, "of_which_the_images'_correction_in_r²SCAN_eV": 0.09, "to_add_for_a_free_energy_eV": {"note": "Those two gases can't be in equilibrium together. In H₂, water sets a far lower potential for O, which wasn't calculated."}}], "level_(+1/−1)_from_the_conduction_edge_eV": {"r²SCAN": 0.55, "HSE06": 0.35, "DD-PBE0": 0.07, "HISS": 0.03, "HSE06, relaxed": 0.33}, "stable_charge_at_the_conduction_edge,_before_any_hop": {"r²SCAN": "+1", "HSE06": "+1", "DD-PBE0": "+1", "HISS": "+1", "HSE06, relaxed": "+1"}, "those_methods_agree_on_it": true, "formation_energy_of_this_site's_vacancy_with_no_H,_before_any_settling_elsewhere,_by_charge_eV": {"+2": {"r²SCAN": 3.36, "HSE06": 3.48, "DD-PBE0": 4.06, "HISS": 4.53, "HSE06, relaxed": 3.48}, "0": {"r²SCAN": 3.81, "HSE06": 3.68, "DD-PBE0": 3.68, "HISS": 4.32, "HSE06, relaxed": 3.65}}, "energy_of_filling_it_from_H₂,_for_each_H,_with_electrons_at_the_conduction_edge_eV": {"from charge 0 to +1": {"r²SCAN": -0.68, "HSE06": -0.6, "DD-PBE0": -0.32, "HISS": -0.66, "HSE06, relaxed": -0.56}, "from charge +2 to +1": {"r²SCAN": -0.23, "HSE06": -0.41, "DD-PBE0": -0.69, "HISS": -0.87, "HSE06, relaxed": -0.39}}, "repeats": [{"method": "r²SCAN in VASP 6.6.1, with its usual PAW potentials (In_d, Ti_sv, O and H), at 600 eV and at the same k-point and structures. Where a filled level lies within 0.5 eV of the conduction edge, the lower of a singlet and a triplet is taken. A charged cell's PBEsol start warns of BRMIX, as it begins from neutral atoms. The gases, the alignment, the gap and the edge are VASP's own, the last two from a run at Γ alone.", "cell's_gap_eV": 1.67, "formation_energy_by_charge_eV": {"+1": 3.19, "−1": 4.3}, "level_(+1/−1)_from_the_conduction_edge_eV": 0.55}], "notes": ["At charge 0, in r²SCAN, the highest filled level lies over the conduction edge or within 0.6 eV of it, so in a larger cell the band may take its electrons.", "At charge 0, relaxing in HSE06 led to another structure, with a move of 0.5 Å, so that has no value.", "At charge −1, a start in which the vacancy or its H went to another place or bonding lay 0.3 eV lower in the search.", "At charge −1, the film doesn't go back once the defect is undone, but in r²SCAN stays 0.30 eV over where it began."], "note_on_the_runs": "A run of rough relaxations has up to four, with the time of all and the steps of the longest.", "run_times": ["rough r²SCAN relaxations of a search, in our DFT code, 61 runs (155 atoms): 60 to 1,695 s each on 4 vCPUs (AMD EPYC, AMD EPYC 9755, Intel Xeon).", "relaxations with a learned potential, and not DFT, 2 runs (155 atoms): 7 to 8 s each on one shared H100.", "r²SCAN relaxation and single point, in our DFT code, 7 runs (155 atoms): 190 to 681 s each on 8 vCPUs (AMD EPYC, AMD EPYC 9755, Intel Xeon).", "single points in HSE06, DD-PBE0, HISS, with the search for lower states, in our DFT code, 5 runs (155 atoms): 41 to 113 s each on one H100.", "HSE06 relaxation and single point, in our DFT code, 5 runs (155 atoms): 22 to 51 s each on one H100.", "r²SCAN force constants by finite differences, in our DFT code, 3 runs (155 atoms): 188 to 337 s each on 8 vCPUs (AMD EPYC, AMD EPYC 9755).", "the molecule O₂ in each method, in our DFT code (2 atoms): 331 s on 8 vCPUs (AMD EPYC 9755).", "the molecule H₂ in each method, in our DFT code (2 atoms): 312 s on 8 vCPUs (Intel Xeon).", "single points in r²SCAN, HSE06, DD-PBE0, HISS, with the search for lower states, in our DFT code (155 atoms): 115 s on one H100.", "single points in HSE06, with the search for lower states, in our DFT code (155 atoms): 35 s on one H100."]}